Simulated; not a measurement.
{"formula": "PuO2(SeO3)", "space_group": "P2_1/m", "property": "band gap", "method": {"name": "HSE06, without phonons or spin–orbit coupling", "program": "dft", "known_error": "We have no test on such magnets, and in our tests on four magnetic dioxides of actinides HSE06 missed the measured gap by 0.3 eV on average."}, "notes": ["The least direct gap is taken within one spin.", "Spin–orbit coupling, which is left out, splits a partly filled f shell, and may change this gap markedly.", "Coordinates of k are in the reciprocal axes of the conventional cell.", "The remaining notes are on the crystal's structure and ground state.", "A partly filled 5f shell has several states in r²SCAN, and a calculation can end in one that is up to 0.1 eV per atom above the lowest, with another gap and another ranking of the magnetic orders.", "r²SCAN puts the filled 5f levels of plutonium too high and the empty ones too low, so the real gap may be much wider than r²SCAN's, as it was by 1.5 to 2 eV in our tests of three dioxides.", "r²SCAN+rVV10 can choose the wrong magnetic order, or give one to a crystal that really has none."], "caution": "The crystal's structure or ground state is in some doubt; see the notes after the results.", "values": {"band_gap_eV": 3.01, "gap_type": "between opposite spins", "valence_top_at": "zone-boundary point k = (0, 0, 0.5)", "conduction_bottom_at": "Γ", "least_direct_gap_eV": 3.02, "least_direct_gap_at": "zone-boundary point k = (0, 0, 0.5)", "band_gap_with_spin_orbit_eV": null}, "structure": {"cell": {"a": 4.245, "b": 9.157, "c": 5.276, "beta": 88.74}, "sites": [["Pu", "2a", 0, 0, 0], ["Se", "2e", 0.4277, 0.25, 0.6755], ["O", "2e", 1.0427, 0.25, 0.7809], ["O", "4f", -0.0193, 0.0943, 0.2862], ["O", "4f", 0.517, 0.1028, 0.8597]], "relaxed_in": "r²SCAN+rVV10", "starting_structure": "a guess, made by putting other elements into another crystal's structure, and relaxing or resizing it with learned potentials"}, "ground_state": {"method": "r²SCAN+rVV10", "program": "dft", "energy_above_hull_meV_per_atom": 0, "band_gap_eV": 1.38, "band_gap_with_spin_orbit_eV": 1.35, "magnetic_order": "ferromagnetic", "kind_of_order_is_decided_in_this_method": false}, "notes_on_the_results": {"notes": ["The valence top is in the minority spin, and the conduction bottom in the other.", "HSE06 with spin–orbit coupling isn't set up here for magnets. The change that the coupling makes in r²SCAN+rVV10 would leave a gap of 2.98 eV, but what it does to this partly filled shell there needn't hold in HSE06.", "The remaining notes are on the crystal's structure and ground state.", "The ground state's moments on plutonium are the spins alone, without the orbital moments that spin–orbit coupling brings. The real moments on plutonium, and their order, may be quite different, or they may vanish.", "The magnetic order is undecided, since the lowest states are too close to rank with confidence.", "The gap depends on the order: in r²SCAN+rVV10 and on the same k-points, another state, with opposed spins and no net moment, has a gap that is 0.09 eV wider."]}, "run_times": {"this_property": ["HSE06 single point with band energies, 2 runs (14 atoms, 40 k-points, bands at 6 k-points, spin-polarised): 5.3 to 6.8 min each on 16 vCPUs (AMD EPYC).", "PBEsol+U single point, 3 runs (14 atoms, 18 k-points, spin-polarised): 6 to 92 s each on 4 vCPUs (AMD EPYC), summing to 1.9 min.", "PBEsol+U search for the lowest filling of the orbitals (14 atoms, 18 k-points, spin-polarised, light settings): 2.9 min on 4 vCPUs (AMD EPYC).", "Together these used 3.5 vCPU-hours."]}}